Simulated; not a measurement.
{"material": "amorphous Zr₈₁Al₁₃La₆ oxide", "family": "amorphous high-κ oxides", "design": {"base": "Zr", "second": "Al", "second_percent": 13, "third": "La", "third_percent": 6, "fourth": null, "fourth_percent": 0, "nitrogen": 0}, "nominal_atomic_percent": {"Al": 4.48, "La": 2.07, "O": 65.58, "Zr": 27.88}, "method": "One cell of this glass, which learned potentials quenched from the melt and DFT then relaxed. One cell's values scatter about the glass's. Springs kept the hot anions from pairing. So fast a quench leaves more disorder than a real glass has, and the composition may really crystallise or unmix. VASP then calculated the cells in r²SCAN+rVV10 at one k-point, without spin. A cell counts as relaxed if no force is over 0.15 eV/Å. A learned potential proposes how the ions follow a strain or a field, and directions in which it slides are pinned. That can leave one cell's modulus a fifth too high. The moduli are Voigt's averages, an upper bound. Neighbours are counted within 1.32 times the cation's usual distance to its three nearest anions, and their means are over the cations. The mean bond length averages each kind of bond's median. The formation energy is from the elements' crystals and molecules, whose runs had their own cutoff and k-meshes, with no correction. The electrons' responses are plain r²SCAN's. The spectrum is of independent electrons on a finer mesh, with the empty bands raised by HSE06's shift. Tauc's line is fitted where α is 30,000 to 200,000 per cm, and no gap is given where it ends well below the cells' lowest transitions. The index is at 633 nm, from ε∞ in a finite field, with that spectrum's dispersion.", "check_against_measurements": {"summary": "Against measurements on dense films and bulk glasses of oxides and oxynitrides, this method's mean error, and its root-mean-square error in a change, were: density 1% low and 5% (45 cases); Young's modulus 18% low and 21% (29 cases); index 1% high and 3% (34 cases); dielectric constant κ 3% low and 37% (76 cases); Tauc gap 13% low and 23% (31 cases, and 1 with no value). Over amorphous materials of all sorts, they were 1% high and 2% for 50 bond lengths, and 1% high and 13% for 53 coordination numbers. No formation energy or thermal conductivity was compared.", "properties": {"density": {"bar": "met", "least_change_taken_as_resolved": "12%"}, "Young's modulus": {"bar": "missed, with an error in a change of 21% (23% among films), against a bar of 11% and 64% for predicting no change", "least_change_taken_as_resolved": "26%"}, "refractive index": {"bar": "missed, with an error in a change of 4.1% among films, against a bar of 3.5% and 19% for predicting no change", "least_change_taken_as_resolved": "7%"}, "dielectric constant κ": {"bar": "missed, with an error in a change of 37% (45% among films), against a bar of 15% and 90% for predicting no change", "least_change_taken_as_resolved": "57%"}, "Tauc gap": {"bar": "missed, with an error in a change of 23%, against a bar of 9% and 39% for predicting no change", "least_change_taken_as_resolved": "26%"}, "mean bond length": {"bar": "missed, with an error in a change of 2.7% among films, against a bar of 2% and 22% for predicting no change", "least_change_taken_as_resolved": "4%"}, "mean coordination number": {"bar": "missed, with an error in a change of 13% (15% among films), against a bar of 10% and 69% for predicting no change", "least_change_taken_as_resolved": "17%"}}}, "known_limit": "In the comparison with measurements, five of nine films with much La or Zr had a calculated κ of 1.6 to 1.8 times the measured one, though two of LaLuO₃ had a third too little. So a rise in κ that comes from adding either may not be real.", "atoms_in_the_cell": {"Al": 4, "La": 2, "O": 65, "Zr": 28}, "density_g_per_cm3": 5.428, "youngs_modulus_gpa": 159.773, "mean_coordination": 6.5, "mean_bond_length_angstrom": 2.129, "formation_energy_ev_per_atom": -3.64, "bulk_modulus_gpa": 141.89, "shear_modulus_gpa": 60.874, "failures": [], "structure_from_the_learned_potential": {"cubic_cell_side_angstrom": 10.683, "positions_angstrom": {"Al": [[1.734, 8.207, 1.304], [10.297, 1.287, 10.016], [4.654, 7.931, 8.123], [8.523, 8.344, 8.191]], "La": [[3.521, 5.77, 0.473], [1.591, 9.435, 8.744]], "O": [[8.226, 3.057, 3.608], [9.192, 10.606, 2.375], [5.393, 5.951, 1.99], [0.094, 2.759, 4.906], [8.134, 9.966, 7.584], [0.11, 0.602, 8.313], [2.81, 9.435, 0.535], [4.276, 0.274, 5.157], [7.876, 8.114, 9.858], [8.756, 0.226, 10.08], [2.696, 5.414, 4.845], [3.773, 1.014, 0.277], [6.322, 1.083, 6.844], [0.436, 10.474, 0.142], [5.601, 6.417, 7.634], [1.251, 9.437, 2.638], [3.644, 4.413, 7.468], [3.188, 2.844, 4.574], [3.227, 0.374, 2.932], [8.404, 9.457, 4.561], [9.226, 5.267, 8.565], [10.169, 8.254, 8.887], [10.097, 5.052, 0.247], [3.215, 8.263, 4.677], [0.265, 5.394, 5.153], [8.084, 8.394, 1.71], [6.008, 8.8, 4.198], [7.326, 5.764, 3.97], [2.154, 0.109, 6.585], [9.828, 2.297, 0.965], [6.785, 0.818, 4.311], [2.984, 7.278, 2.171], [3.811, 1.832, 8.212], [1.386, 2.108, 10.297], [5.581, 8.578, 1.66], [10.449, 4.1, 2.747], [5.066, 7.743, 9.955], [0.285, 0.291, 4.568], [5.476, 9.086, 6.989], [8.027, 7.541, 6.7], [0.762, 8.561, 5.409], [5.096, 6.108, 4.936], [2.214, 4.503, 2.04], [6.091, 0.433, 9.758], [1.686, 4.694, 9.918], [6.213, 4.087, 6.609], [9.971, 7.145, 3.412], [3.913, 9.679, 8.778], [4.289, 3.749, 9.985], [3.008, 7.64, 7.42], [0.039, 7.781, 0.814], [1.209, 2.057, 2.457], [6.703, 2.931, 9.086], [5.717, 3.298, 4.334], [0.794, 6.098, 7.578], [7.946, 5.456, 1.497], [9.247, 2.587, 9.197], [5.842, 0.499, 1.833], [6.676, 5.423, 9.971], [8.87, 1.79, 6.591], [7.154, 3.062, 0.953], [0.989, 3.085, 7.347], [8.536, 4.607, 5.815], [4.876, 3.014, 1.997], [2.002, 7.291, 10.182]], "Zr": [[8.352, 4.134, 10.315], [4.332, 0.274, 7.189], [6.808, 7.066, 0.638], [9.306, 5.386, 3.777], [0.275, 1.281, 6.426], [0.76, 3.681, 0.902], [9.378, 9.197, 0.334], [2.482, 3.165, 8.751], [4.84, 1.507, 3.478], [7.4, 2.644, 5.469], [1.854, 6.962, 5.95], [7.8, 1.137, 8.542], [6.929, 6.075, 5.983], [10.245, 4.571, 6.974], [2.051, 0.573, 1.231], [7.096, 9.844, 2.789], [4.779, 9.766, 0.048], [5.479, 2.164, 0.128], [0.26, 6.392, 9.647], [1.546, 3.927, 3.94], [10.191, 9.053, 3.793], [5.526, 4.544, 8.51], [6.535, 4.267, 2.518], [4.621, 7.468, 3.409], [4.254, 4.309, 5.523], [6.938, 9.885, 5.889], [2.382, 10.082, 4.569], [9.893, 1.843, 3.006]]}}, "structure_relaxed_by_dft": {"cubic_cell_side_angstrom": 10.678, "positions_angstrom": {"Al": [[1.729, 8.201, 1.304], [10.289, 1.291, 10.02], [4.649, 7.924, 8.123], [8.526, 8.34, 8.176]], "La": [[3.517, 5.767, 0.489], [1.587, 9.438, 8.753]], "O": [[8.223, 3.044, 3.602], [9.177, 10.593, 2.366], [5.396, 5.946, 1.99], [0.087, 2.771, 4.921], [8.135, 9.96, 7.571], [0.113, 0.608, 8.318], [2.798, 9.431, 0.534], [4.294, 0.265, 5.16], [7.883, 8.098, 9.842], [8.753, 0.223, 10.07], [2.691, 5.404, 4.839], [3.764, 1.014, 0.275], [6.321, 1.092, 6.835], [0.425, 10.481, 0.153], [5.592, 6.414, 7.629], [1.256, 9.435, 2.636], [3.636, 4.42, 7.469], [3.189, 2.831, 4.57], [3.228, 0.374, 2.935], [8.398, 9.454, 4.555], [9.228, 5.259, 8.556], [10.174, 8.245, 8.867], [10.097, 5.057, 0.248], [3.215, 8.261, 4.676], [0.258, 5.403, 5.143], [8.069, 8.385, 1.7], [6.008, 8.792, 4.196], [7.317, 5.769, 3.963], [2.161, 0.113, 6.583], [9.817, 2.293, 0.959], [6.78, 0.818, 4.3], [2.977, 7.279, 2.179], [3.829, 1.839, 8.218], [1.383, 2.105, 10.293], [5.57, 8.578, 1.663], [10.439, 4.092, 2.739], [5.061, 7.726, 9.956], [0.283, 0.307, 4.555], [5.477, 9.079, 6.993], [8.029, 7.538, 6.688], [0.76, 8.567, 5.415], [5.086, 6.106, 4.936], [2.215, 4.497, 2.044], [6.087, 0.426, 9.745], [1.692, 4.691, 9.919], [6.205, 4.088, 6.609], [9.976, 7.159, 3.405], [3.921, 9.669, 8.786], [4.286, 3.753, 9.988], [3.001, 7.648, 7.415], [0.039, 7.792, 0.812], [1.207, 2.063, 2.462], [6.697, 2.926, 9.08], [5.715, 3.294, 4.337], [0.808, 6.068, 7.568], [7.951, 5.452, 1.506], [9.241, 2.581, 9.19], [5.834, 0.5, 1.822], [6.681, 5.419, 9.966], [8.871, 1.8, 6.594], [7.15, 3.064, 0.947], [0.987, 3.077, 7.356], [8.521, 4.602, 5.803], [4.876, 3.01, 1.997], [2.004, 7.287, 10.185]], "Zr": [[8.354, 4.133, 10.307], [4.336, 0.273, 7.195], [6.804, 7.059, 0.629], [9.3, 5.404, 3.753], [0.279, 1.282, 6.428], [0.76, 3.681, 0.905], [9.368, 9.191, 0.332], [2.488, 3.169, 8.752], [4.835, 1.507, 3.485], [7.393, 2.641, 5.476], [1.85, 6.958, 5.947], [7.792, 1.132, 8.54], [6.923, 6.074, 5.979], [10.236, 4.55, 6.95], [2.046, 0.575, 1.237], [7.094, 9.845, 2.781], [4.767, 9.761, 0.058], [5.479, 2.158, 0.13], [0.274, 6.37, 9.623], [1.542, 3.919, 3.935], [10.195, 9.065, 3.802], [5.528, 4.54, 8.513], [6.536, 4.257, 2.521], [4.625, 7.463, 3.41], [4.247, 4.305, 5.525], [6.928, 9.879, 5.873], [2.387, 10.078, 4.571], [9.876, 1.842, 3.002]]}}, "run_times": ["melt and quench on the learned potential PET-MAD-S 1.6 (with VASP's single points, to correct its pressure), 6 runs (99 to 101 atoms): 8,147 to 8,741 s each on 4 vCPUs (AMD EPYC).", "r²SCAN+rVV10 relaxation in VASP, 6 runs (99 to 101 atoms): 379 to 1,532 s each on 16 vCPUs (AMD EPYC, Intel Xeon).", "r²SCAN response to a field in VASP, 4 runs (99 to 101 atoms): 1,450 to 3,609 s each on 16 vCPUs (AMD EPYC, Intel Xeon).", "r²SCAN+rVV10 force constants in VASP, 4 runs (99 to 101 atoms): 672 to 818 s each on 16 vCPUs (AMD EPYC, Intel Xeon).", "r²SCAN+rVV10 elastic constants in VASP, 6 runs (99 to 101 atoms): 832 to 1,576 s each on 16 vCPUs (AMD EPYC, Intel Xeon).", "HSE06 levels in VASP, 4 runs (99 to 101 atoms): 271 to 395 s each on 16 vCPUs (AMD EPYC, Intel Xeon).", "r²SCAN optical spectrum in VASP, 4 runs (99 to 101 atoms): 804 to 1,600 s each on 16 vCPUs (AMD EPYC, Intel Xeon)."]}